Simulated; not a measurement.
{"formula": "Ca2SiO4", "space_group": "I4/mmm", "property": "point defect", "of": {"defect": "Al on Si's site"}, "method": {"name": "r²SCAN supercell at one k-point, searched from several starting structures in PBEsol, relaxed in VASP, given its energies by single points in our DFT code, corrected for its size, and set against HSE06's band edges", "program": "VASP 6.6.1 for the supercells' structures, with our DFT code for their energies, our DFT code for the band edges and the permittivity, and pydefect 0.10.1 for the correction", "known_error": "Twenty-four acceptors' levels were 0.26 eV from measured ones on average, and mostly too deep, and localised holes were up to 0.8 eV too deep; formation energies were 0.5 eV off for Schottky and Frenkel pairs, nearly all in halides, and a like calculation of neutral oxygen vacancies was 0.8 eV off. All those tests but the oxygen vacancies' had VASP's energies for the supercells, and not our DFT code's. The cells weren't relaxed again in our DFT code, which would usually change the energies only slightly. A capture's relaxation and emission peak are more sensitive to that."}, "notes": ["Charges from +1 to −1 were calculated, in a supercell of 63 atoms whose images lie 9.5 Å apart. There, at one mean-value k-point, away from Γ, VASP relaxed nine defect structures with PBEsol, and then, with r²SCAN, the best at each charge that the defect held. A relaxation stops, often at its first step in the second functional, once it is predicted to gain under 4 meV more in the first or 8 meV in the second, and that gain is counted. One that runs out of steps may have up to 50 meV left. The size correction (after Kumagai and Oba) uses a static permittivity of 11.7 to 16.3 by axis.", "The remaining notes are on the crystal's structure and ground state.", "The gap in r²SCAN is typically 20 to 30% too narrow, by our tests."], "caution": "Some of these results are doubtful; see the notes after them.", "values": {"host_band_gap_eV": 6.13, "stable_charges": [0, -1], "further_charges_may_be_stable": true, "transition_levels": [{"charges": "0/-1", "above_valence_band_eV": 0.8, "below_conduction_band_eV": 5.33, "kind": "hole localised at the defect"}], "formation_energy_with_fermi_level_at_valence_band_top_eV": {"0": -0.01, "-1": 0.79}, "formation_energy_with_fermi_level_in_mid_gap_eV": -2.28, "growth_for_these_energies": {"favours_the_defect": "most", "chemical_potentials_from_elements_at_0_K_eV": {"Al": -6.77, "Si": -7.99}, "in_equilibrium_with": ["the phases into which the crystal would decompose, in its place", "O₂ gas at 1000 K and 1 bar", "solid Ca₃SiO₅ from the Materials Project", "solid Ca₈Si₅O₁₈ from the Materials Project", "solid Ca₂Al₂O₅ from the Materials Project"]}, "unpaired_electrons": {"0": 1, "-1": 0}, "capture_of_a_carrier": {"charge_before": 0, "captures": "electron", "zero_phonon_line_eV": 5.33, "relaxation_energy_eV": 0.99, "mean_phonon_energy_meV": 72, "huang_rhys_factor": 13.8, "classical_barrier_to_nonradiative_capture_eV": 4.76, "emission_peak_if_radiative_eV": 4.34, "emission_width_at_300_K_eV": 0.67}}, "structure": {"cell": {"a": 3.567, "c": 11.637}, "sites": [["Ca", "4e", 0, 0, 0.3538], ["Si", "2a", 0, 0, 0], ["O", "4c", 0, 0.5, 0], ["O", "4e", 0, 0, 0.1553]], "relaxed_in": "r²SCAN", "starting_structure": "a calculated one from the Materials Project"}, "ground_state": {"method": "r²SCAN", "program": "our DFT code", "energy_above_hull_meV_per_atom": 153, "magnetic_order": "none"}, "notes_on_the_results": {"notes": ["Aligned by the mean electrostatic potential, HSE06's valence-band top lies 0.80 eV below r²SCAN's, and its conduction-band bottom 0.41 eV above r²SCAN's, whose gap is 4.92 eV with the supercell's settings. Unless it is said below, a deep level stays put while those edges move, so its depth changes by that edge's shift.", "The formation energies and levels are from single points in our DFT code with r²SCAN, at the same k-point, on the structures that VASP relaxed: the perfect cell's and the defect's at charges of +1 and −1, and also as the trapped hole distorts it. The elements' energies are our DFT code's too, as the chemical potentials are. The structures, the spins, the orbitals that decide which states count and the relaxation that follows a capture are VASP's. So are r²SCAN's own gap and band edges above, and the energy by which the perfect crystal traps a carrier, which therefore compares only roughly with the energies here.", "At the level (0/−1) the hole is localised on a single O (one with 1 Al, 4 Ca and 1 Si neighbours). Its energy is taken from the orbital that it empties, in the distorted cell with that orbital filled, since r²SCAN would spread it out, and moves with the valence-band top from r²SCAN to HSE06. It isn't known whether the defect can turn positive, since no starting structure put a second hole into the first one's distortion.", "At a charge of −1, it has 6 O at 1.85 to 1.92 Å, where Si had 6 O at 1.79 Å. At a charge of 0 the defect has the localised hole. 47% of its orbital is on one O, with 36% in all on three more O nearby. The first O's bond to Si, of 1.73 Å, lengthens by 0.03 Å, its bond to Al, of 1.85 Å, lengthens by 0.03 Å, and its 4 bonds to Ca, of 2.45 Å, lengthen by 0.06 Å. Farther out, two O at 2.52 to 2.66 Å move most, by 0.13 Å inwards.", "These energies put the crystal 129 meV per atom above its competing phases of other formulas, so it is taken as level with them, which narrows the chemical potentials' range or fixes them.", "At a charge of 0 the defect can capture an electron from the conduction-band bottom, which frees 5.33 eV. The atoms then move, by 1.4 amu^½ Å in mass-weighted distance, and give 0.99 eV to phonons, so the emission peaks at 4.34 eV. Of that relaxation, 0.44 eV is the correction for the cell's size, mostly for the ions' polarisation beyond it. The motion and its forces are only those within the cell. By the forces that set off that motion, the phonons' mean energy is 72 meV, and so the Huang–Rhys factor is 14. That makes the band 0.63 eV wide at half its height in the cold, and 0.67 eV at 300 K. The two states' parabolas cross 4.8 eV up, which is the classical barrier to capture without light. Any error in HSE06's gap passes into these energies. Stiff modes rule the phonons' mean energy, so the Huang–Rhys factor is a lower bound. In our tests in GaN, this method's emission peaks were 0.15 to 0.9 eV too low.", "By this method a hole also traps itself in the perfect crystal, by 0.42 eV, so no more than the rest of its depth binds it to the defect.", "With the Fermi level at the valence-band top, the formation energy is 1.52 eV at a charge of +1. By these runs that charge is never stable, and in a larger cell the defect may not keep it.", "O₂ is taken as no richer than at 1000 K and 1 bar, and all else is at 0 K. With the Fermi level less than 5.34 eV below the conduction-band bottom its energy is below zero, so it would form until it had pushed the Fermi level back. No growth is in equilibrium with so unstable a crystal. Its own atoms' chemical potentials are on average 0.13 eV higher than those that are used, and one element's may be many times that, which would shift the formation energies, but not the levels. When neutral it costs about nothing, so it mixes freely with the host.", "Only the nearest neighbours are listed, so longer bonds may be left out. HSE06 often makes so wide a gap too narrow, by a few tenths of an eV or, in the widest, by over 2 eV, so levels may lie further from one edge or both than is given, and one just inside the true gap may be missed. The edges' error also passes into the formation energies of charged states, and of those with a shallow or localised carrier.", "The remaining notes are on the crystal's structure and ground state.", "The crystal lies 153 meV per atom above another structure of this formula, a measured one (COD 9014595) in space group Pnma."]}, "run_times": {"this_property": ["Our DFT code, r²SCAN single point (7 atoms, 147 k-points): 5 s on 4 vCPUs (AMD EPYC).", "Our DFT code, HSE06 single point with band energies (7 atoms, 64 k-points, bands at 2 k-points): 86 s on 16 vCPUs (AMD EPYC).", "Our DFT code, r²SCAN single point with band energies (7 atoms, 243 k-points, bands at 4 k-points): 5 s on 4 vCPUs (AMD EPYC).", "Our DFT code, r²SCAN DFPT Γ-point phonons, permittivity and Born charges with their ground state (7 atoms, 147 k-points, further k-points of its own for the field's response): 17 s on 4 vCPUs (AMD EPYC).", "pydefect, finite-size charge corrections, 14 runs: 2 to 3 s each on 4 vCPUs (AMD EPYC), summing to 32 s.", "Our DFT code, r²SCAN single point, 4 runs (63 atoms, 1 k-point): from 39 s to 41 s (charged cell) on 4 vCPUs (Intel Xeon), summing to 2.7 min.", "Our DFT code, r²SCAN single point with band energies (7 atoms, 243 k-points, bands at 19 k-points): 13 s on 4 vCPUs (Intel Xeon).", "Its runs, timed or not, include those on the perfect crystal, and any on an element, but not those behind its hull of competing phases."]}}